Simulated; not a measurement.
{"formula": "Ca3MgSn12", "space_group": "P4/mmm", "property": "relaxed structure and formation energy", "method": {"name": "r²SCAN", "program": "dft", "known_error": "On alloys and other crystals with few anions or none in our tests, it missed measured formation enthalpies by 0.05 eV per atom and volumes by 1.5% on average. Its competing phases and elements may have used any of our builds. Put on one zero, their energies agreed within 0.13 meV per atom in nine of ten, but about one magnetic run in fifty ended in another state."}, "notes": ["A learned potential took the relaxation's first steps, and DFT finished it. No distortion of lower symmetry was looked for, except any that an order of spins or orbitals brings, so the crystal may be unstable against one.", "The values with spin–orbit coupling rest on a further run, with no atom moved. All the others leave it out.", "The hull is built from a list of measured and predicted phases of these elements, in the same method. Most of those were relaxed by a learned potential and then loosely by DFT, which in a few left the potential's cell as it was.", "The states at the Fermi level are averaged over about 0.1 eV.", "A label such as Ca1 counts that element's sites, in the structure's order.", "The formation energy is relative to fcc Ca, hcp Mg and grey Sn.", "Our list of phases has no other structure of this formula, so none was compared.", "r²SCAN puts grey tin, the reference for Sn, about 0.1 eV per atom too far below white tin, the metal (against the real difference in Mehl et al., arXiv:2010.07168). So a metal's formation energy can be about 0.1 eV too high for each Sn atom, as our fit to measured intermetallics also finds, with a wide scatter. That changes its energy above the hull only where elemental Sn is a competing phase."], "structure": {"cell": {"a": 4.728, "c": 18.857}, "sites": [["Ca", "1a", 0, 0, 0], ["Ca", "2g", 0, 0, 0.2507], ["Mg", "1b", 0, 0, 0.5], ["Sn", "1c", 0.5, 0.5, 0], ["Sn", "1d", 0.5, 0.5, 0.5], ["Sn", "2h", 0.5, 0.5, 0.2527], ["Sn", "4i", 0, 0.5, 0.126], ["Sn", "4i", 0, 0.5, 0.3806]], "relaxed_in": "r²SCAN", "before_relaxation": {"source": "a calculated one from the Alexandria database", "space_group": "P4/mmm", "cell": {"a": 4.738, "c": 19.109}, "sites": [["Ca", "1a", 0, 0, 0], ["Ca", "2g", 0, 0, 0.249], ["Mg", "1b", 0, 0, 0.5], ["Sn", "1c", 0.5, 0.5, 0], ["Sn", "1d", 0.5, 0.5, 0.5], ["Sn", "2h", 0.5, 0.5, 0.2531], ["Sn", "4i", 0, 0.5, 0.1258], ["Sn", "4i", 0, 0.5, 0.3792]]}}, "values": {"formation_energy_eV_per_atom": -0.24, "energy_above_hull_meV_per_atom": 92, "cohesive_energy_eV_per_atom": 3.18, "band_gap_eV": 0.0, "states_at_fermi_level_per_eV_per_atom": 0.33, "unenhanced_sommerfeld_coefficient_mJ_per_K2_per_mol_of_atoms": 0.78, "density_g_per_cm3": 6.18, "volume_Å3_per_atom": 26.34, "magnetic_order": "none", "formation_energy_with_spin_orbit_eV_per_atom": -0.238, "band_gap_with_spin_orbit_eV": 0.0, "states_at_fermi_level_with_spin_orbit_per_eV_per_atom": 0.33, "dimensions_of_bonding": 3, "is_polar": false, "nearest_neighbours_Å": {"Mg–Sn": 3.26, "Sn–Sn": 3.26, "Ca–Sn": 3.33}, "neighbours": {"Ca1 and Ca2": "12 Sn at 3.33 to 3.40 Å [cuboctahedron]", "Mg": "12 Sn (8 at 3.26 and 4 at 3.34 Å) [cuboctahedron]", "Sn1, Sn3 and Sn4": "4 Ca at 3.33 to 3.35 Å and 8 Sn at 3.34 to 3.38 Å [cuboctahedron]", "Sn2": "8 Sn at 3.26 Å and 4 Mg at 3.34 Å", "Sn5": "2 Mg at 3.26 Å, 8 Sn (2 at 3.26, 4 at 3.34 and 2 at 3.38 Å) and 2 Ca at 3.40 Å [cuboctahedron]"}, "lowest_mixture_of_other_formulas": [{"formula": "CaSn2", "space_group": "R-3m", "share_of_atoms": 0.562, "formation_energy_eV_per_atom": -0.548, "structure_is_by_analogy": true}, {"formula": "Sn", "share_of_atoms": 0.344}, {"formula": "Mg2Sn", "space_group": "Fm-3m", "share_of_atoms": 0.094, "formation_energy_eV_per_atom": -0.26, "structure_is_from": "the Materials Project"}], "energy_above_that_mixture_meV_per_atom": 92}, "notes_on_the_results": {"notes": ["The relaxed crystal is itself among the listed phases, one from Alexandria.", "No moments survive from a start with parallel spins."]}, "run_times": {"relaxation_and_ground_state": ["The learned potential PET-MAD, first guess at the structure, which DFT may not use (16 atoms): 10 s on 4 vCPUs (Intel Xeon).", "r²SCAN single point, 3 runs (16 atoms): from 10 s (72 k-points, light settings) to 23 s (72 k-points, spin-polarised, light settings) on 4 vCPUs (AMD EPYC), summing to 52 s.", "r²SCAN relaxation, 2 runs (16 atoms): 22 s (98 k-points, 5 steps) and 94 s (512 k-points, 4 steps) on 16 vCPUs (Intel Xeon).", "r²SCAN single point with band energies (16 atoms, 144 k-points, bands at 75 k-points): 19 s on 16 vCPUs (Intel Xeon).", "r²SCAN single point with density of states (16 atoms, 50 k-points, 400-point k-mesh for the density of states): 10 s on 16 vCPUs (AMD EPYC).", "r²SCAN+SOC single point with density of states (16 atoms, 50 k-points, 400-point k-mesh for the density of states): 58 s on 16 vCPUs (Intel Xeon).", "Together these used 58 vCPU-minutes."]}}